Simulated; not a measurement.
{"material": "amorphous Hf₅₉La₂₂Ti₁₉ oxide", "nominal_atomic_percent": {"Hf": 20.42, "La": 7.61, "O": 65.4, "Ti": 6.57}, "how_its_cells_were_made": "The learned potential PET-MAD-S 1.6 cooled 6 melts of about 101 atoms (starting temperature 4300 to 4500 K) at 96 to 98 K/ps, with its pressure corrected to DFT's, to 45% of their starting temperature, and then to 300 K in a few ps. VASP, in r²SCAN+rVV10 without spin, then relaxed each glass's atoms and volume at 0 K. Springs kept the hot anions from pairing. So fast a quench leaves more disorder than a real glass has, and the composition may really crystallise or unmix.", "cell": "Number 6 of 6. One cell's values scatter about the glass's.", "atoms_in_the_cell": {"Hf": 20, "La": 6, "O": 63, "Ti": 7}, "structure": {"method": "A learned potential's quench, last relaxed in r²SCAN+rVV10 by our DFT code.", "cubic_cell_side_angstrom": 10.765, "positions_angstrom": {"Hf": [[9.02, 4.65, 7.54], [7.04, 2.08, 2.36], [7.98, 7.02, 2.05], [5.83, 4.24, 7.79], [7.15, 10.39, 6.58], [6.42, 4.22, 4.61], [3.11, 9.57, 2.86], [9.78, 10.46, 8.18], [4.87, 0.28, 0.59], [1.0, 2.52, 9.12], [7.19, 4.73, 10.68], [6.47, 9.5, 3.65], [3.34, 7.33, 7.14], [8.22, 10.24, 0.75], [9.38, 2.29, 5.34], [2.04, 6.82, 4.09], [1.86, 10.2, 6.44], [9.82, 7.34, 10.06], [4.77, 1.29, 5.09], [10.66, 1.3, 0.93]], "La": [[2.55, 3.84, 6.15], [0.47, 4.95, 1.19], [2.04, 9.19, 10.19], [3.62, 3.25, 2.12], [10.37, 9.32, 3.69], [5.9, 8.1, 9.68]], "O": [[4.58, 10.18, 4.11], [8.76, 0.87, 6.73], [1.46, 8.42, 2.79], [3.7, 5.59, 0.95], [9.86, 6.25, 8.43], [2.64, 9.19, 7.95], [5.48, 2.56, 3.62], [5.39, 2.17, 0.98], [0.68, 2.53, 5.37], [8.68, 1.33, 1.52], [10.08, 0.99, 3.99], [3.53, 7.2, 9.41], [5.94, 5.78, 5.95], [7.8, 3.93, 8.96], [0.72, 0.69, 7.79], [3.93, 5.22, 7.85], [3.92, 0.23, 9.59], [2.03, 4.27, 10.09], [6.18, 7.69, 2.85], [7.16, 8.72, 5.4], [5.32, 8.1, 7.32], [6.47, 0.02, 2.03], [7.5, 3.82, 6.43], [7.01, 6.29, 8.3], [7.72, 5.73, 3.83], [1.37, 6.75, 7.46], [4.98, 3.25, 6.02], [1.3, 0.92, 10.35], [8.25, 8.24, 0.22], [6.51, 10.19, 10.36], [5.47, 2.45, 8.58], [9.81, 4.4, 5.39], [5.45, 0.46, 6.94], [4.06, 9.1, 0.98], [3.18, 0.95, 6.39], [10.66, 9.33, 6.37], [0.73, 7.09, 0.16], [1.03, 2.42, 2.25], [9.29, 0.33, 9.96], [5.03, 5.04, 3.23], [0.2, 7.07, 5.1], [2.61, 8.49, 5.52], [3.02, 2.31, 4.22], [3.73, 7.54, 3.17], [7.99, 2.93, 4.02], [1.72, 10.62, 4.24], [10.49, 3.04, 10.66], [10.66, 8.73, 8.85], [8.91, 5.79, 0.41], [6.85, 0.51, 4.71], [6.35, 6.42, 0.79], [7.35, 3.85, 1.59], [3.26, 0.59, 1.89], [2.79, 2.62, 8.22], [8.27, 9.04, 2.66], [10.4, 10.08, 1.35], [1.77, 5.1, 3.15], [9.83, 6.65, 2.84], [8.78, 6.65, 6.26], [8.03, 9.26, 7.96], [5.32, 4.71, 9.84], [10.48, 3.35, 7.76], [3.07, 5.98, 5.56]], "Ti": [[3.53, 5.36, 9.78], [6.81, 7.15, 6.66], [10.63, 7.5, 7.01], [1.25, 1.63, 3.92], [4.16, 1.34, 8.16], [9.42, 5.95, 4.6], [4.82, 6.46, 2.17]]}}, "density": {"method": "The volume that VASP's r²SCAN+rVV10 gave after the learned potential's quench.", "known_error": "It was 4% from the measured density (root mean square) in 45 oxide glasses and dense films.", "g_per_cm3": 7.65}, "thermal_conductivity": {"method": "Calculated by the harmonic theory of Allen and Feldman, in r²SCAN+rVV10 without spin, by our plane-wave PAW DFT code. That relaxed the cell's atoms again at its volume, to 0.003 eV/Å, and found its force constants by perturbation theory, at 500 eV and Γ. They were interpolated to 4×4×4 wavevectors, with the long-ranged forces of the Born charges. A mode's diffusivity sums its couplings to the others by the heat flux, and we gave that sum's delta function a Gaussian's standard deviation of 1.1 meV, which is four spacings of the lower half of the modes. The modes have Bose–Einstein statistics, and the structure is frozen at every temperature. Anharmonicity, the long free paths of sound waves, any electrons' heat and a film's interfaces are left out.", "known_error": "It usually reads low, and it failed its check on films. For about 55 bulk oxide glasses at room temperature, it gave a median 0.8 of the measured value, and 0.65 to 1.1 for eight in ten. About a quarter of those were measured as diffusivities, which we multiplied by our own heat capacities. For 19 oxide and nitride films the median was 0.8 too, but that range was 0.5 to 1.6, and it predicted the changes between one laboratory's films no better than assuming none. In–Zn and In–Ga–Zn oxides read 0.45 to 0.75, and no oxide of Hf or Zr could be checked. Other temperatures are nearly unchecked, and the cold values can be much lower still, as Si₃N₄'s was at 100 K.", "cautions": ["Some of these results are doubtful; see the notes after them."], "at_300_k_w_per_m_k": 0.772, "along_x_y_and_z_at_300_k_w_per_m_k": [0.758, 0.77, 0.788], "by_temperature_w_per_m_k": {"100 K": 0.375, "150 K": 0.52, "200 K": 0.632, "250 K": 0.713, "300 K": 0.772, "400 K": 0.845, "500 K": 0.885, "600 K": 0.91}, "notes_on_the_results": {"cautions": ["In this cell, some interpolated modes away from Γ are imaginary, and are left out."]}}, "dielectric_response": {"method": "Perturbation theory in r²SCAN+rVV10 by our DFT code, on a shifted 2×2×2 mesh, with the ions' part from the harmonic modes at Γ. One soft mode can dominate that part in a cell.", "known_error": "These weren't themselves checked against measurements. In 356 oxide cells both constants were a median 2% above those of a method in VASP, whose static constant erred by about 25% against measured oxides. That one was 1.6 to 1.8 times too high for five of nine films with much La or Zr, and only 0.4 to 0.6 of the four highest measured constants, those of Nb₂O₅, SrTa₂O₆, LaLuO₃ and a bismuth borate.", "electronic_dielectric_constant": 4.44, "static_dielectric_constant": 21.5, "mean_born_charges_e": {"Hf": 4.98, "La": 4.32, "O": -2.5, "Ti": 4.55}}, "run_times": ["r²SCAN+rVV10 relaxation, perturbation theory with a field and Allen–Feldman sums in our DFT code (96 atoms): 705 s on 16 vCPUs (AMD EPYC)."]}